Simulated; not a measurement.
{"material": "amorphous Ti₀.₈Ga₀.₂O₁.₆₃N₀.₁₈ on GaN", "family": "amorphous insulators on GaN and silicon carbide", "design": {"channel": "GaN", "host": "Ti", "guest": "Ga", "share": 0.2, "nitrogen": 0.1}, "what": "one periodic stack of amorphous Ti₀.₈Ga₀.₂O₁.₆₃N₀.₁₈ and GaN(0001), with two interfaces", "formula": "Ga128Ti32H18N128O73", "method": "Quenched from the melt with the learned potential PET-MAD, and partly relaxed in r²SCAN with the channel's inner planes held. The barriers use this stack's line-up, HSE06 edges for the channel, and dielectric-dependent PBE0 edges for the vibrating glass. The channel is two mirrored halves, whose backs are capped with hydrogen and face each other across a gap.", "check_against_measurements": {"summary": "Barriers for holes were compared with 18 photoemission values from three groups, mostly of simple oxides on GaN. A change of insulator within one group's values was 0.63 eV off, against 1.03 eV for predicting no change, but among the metal oxides alone it was hardly better than predicting no change. Barriers for electrons failed the same check (1.6 eV off, no better than no change), and oxynitrides, the interface's own dipole and the other properties are unchecked.", "properties": {"barrier for holes": {"bar": "missed, with an error in a change of 0.63 eV, where 0.5 was allowed and predicting no change gives 1.03", "least_change_taken_as_resolved": "0.65 eV"}}, "failed": {"barrier for electrons": "an error in a change of 1.63 eV, against a bar of 0.50 and 1.60 for predicting no change"}}, "known_limit": "Against 12 measured cases on GaN and SiC, ten of this method's conduction edges were within about 0.8 eV, as often high as low. MgO's was about 3 eV too low, and that of an oxide of Al and Ti 1.5 eV too high. So a change in the barrier for electrons between insulators was no better than predicting none.", "caveats": ["By our own rule, a cell is partly crystallised if its cations' strongest Bragg peak is over half a perfect crystal's. Glassy ones have 0.15 to 0.4 of it, and some lie between.", "The hybrid's gaps of these glasses can miss those of real films by about 2 eV either way. Silica's is 9.9 eV against a measured 8.9 (Afanas'ev and Stesmans, 2000), and MgO's barriers on GaN are 2.3 eV for holes and 0.1 for electrons, against a measured 1.2 and 2.8 (Supardan and colleagues, 2019)."], "against_photoemission": "This very pair wasn't compared. In the check's TiO₂ on GaN, the insulator's conduction edge over the channel's valence edge is 0.53 eV above one group's measured value, and the barrier for holes is 0.34 eV above one group's measured value. Nitrogen moves the valence edge, and this design may miss by another amount.", "quench_ps": 13.8, "partly_crystallised": false, "strongest_bragg_peak_of_the_cations": 0.446, "barriers_ev": {"electrons": 0.519, "holes": 0.627}, "r2scan_gap_at_one_k_point_ev": 2.356, "largest_force_left_ev_angstrom": 0.206, "structure_from_learned_potential": {"lattice_angstrom": [[9.567, 5.524, 0.0], [-9.567, 5.524, 0.0], [0.0, 0.0, 45.882]], "sites_fractional": [["Ga", 0.0067, 0.5092, 0.6123], ["Ga", 0.1708, 0.8378, 0.6115], ["Ga", 0.0099, 0.0069, 0.6136], ["Ga", 0.1755, 0.339, 0.6126], ["Ga", 0.34, 0.6728, 0.6098], ["Ga", 0.3403, 0.1724, 0.6119], ["Ga", 0.5055, 0.5045, 0.609], ["Ga", 0.6714, 0.8378, 0.61], ["Ga", 0.5001, 0.0062, 0.6096], ["Ga", 0.676, 0.3436, 0.6095], ["Ga", 0.8379, 0.6713, 0.6099], ["Ga", 0.8325, 0.171, 0.6154], ["N", 0.1724, 0.6724, 0.5971], ["N", 0.3333, 0.0047, 0.5968], ["N", 0.173, 0.1725, 0.598], ["N", 0.3374, 0.5047, 0.5967], ["N", 0.5062, 0.8408, 0.5966], ["N", 0.5043, 0.3366, 0.5964], ["N", 0.6717, 0.6721, 0.5963], ["N", 0.8411, 0.0084, 0.5999], ["N", 0.6708, 0.1723, 0.5978], ["N", 0.8438, 0.5087, 0.5958], ["N", 0.0053, 0.8401, 0.5976], ["N", 0.0033, 0.3369, 0.6007], ["Ga", 0.1668, 0.6673, 0.5549], ["Ga", 0.3327, 0.0006, 0.5547], ["Ga", 0.1675, 0.1672, 0.5555], ["Ga", 0.3333, 0.5, 0.5546], ["Ga", 0.5006, 0.8339, 0.5544], ["Ga", 0.4999, 0.333, 0.5545], ["Ga", 0.6674, 0.6674, 0.5542], ["Ga", 0.8355, 0.0021, 0.556], ["Ga", 0.6679, 0.1673, 0.5551], ["Ga", 0.8351, 0.5014, 0.5542], ["Ga", 0.0011, 0.8347, 0.5552], ["Ga", 0.0003, 0.3337, 0.5563], ["N", 0.0, 0.5, 0.541], ["N", 0.1667, 0.8333, 0.541], ["N", 0.0, 0.0, 0.541], ["N", 0.1667, 0.3333, 0.541], ["N", 0.3333, 0.6667, 0.541], ["N", 0.3333, 0.1667, 0.541], ["N", 0.5, 0.5, 0.541], ["N", 0.6667, 0.8333, 0.541], ["N", 0.5, 0.0, 0.541], ["N", 0.6667, 0.3333, 0.541], ["N", 0.8333, 0.6667, 0.541], ["N", 0.8333, 0.1667, 0.541], ["Ga", 0.0, 0.5, 0.4983], ["Ga", 0.1667, 0.8333, 0.4983], ["Ga", 0.0, 0.0, 0.4983], ["Ga", 0.1667, 0.3333, 0.4983], ["Ga", 0.3333, 0.6667, 0.4983], ["Ga", 0.3333, 0.1667, 0.4983], ["Ga", 0.5, 0.5, 0.4983], ["Ga", 0.6667, 0.8333, 0.4983], ["Ga", 0.5, 0.0, 0.4983], ["Ga", 0.6667, 0.3333, 0.4983], ["Ga", 0.8333, 0.6667, 0.4983], ["Ga", 0.8333, 0.1667, 0.4983], ["N", 0.1667, 0.6667, 0.4844], ["N", 0.3333, 1.0, 0.4844], ["N", 0.1667, 0.1667, 0.4844], ["N", 0.3333, 0.5, 0.4844], ["N", 0.5, 0.8333, 0.4844], ["N", 0.5, 0.3333, 0.4844], ["N", 0.6667, 0.6667, 0.4844], ["N", 0.8333, 1.0, 0.4844], ["N", 0.6667, 0.1667, 0.4844], ["N", 0.8333, 0.5, 0.4844], ["N", 0.0, 0.8333, 0.4844], ["N", 1.0, 0.3333, 0.4844], ["Ga", 0.1667, 0.6667, 0.4417], ["Ga", 0.3333, 1.0, 0.4417], ["Ga", 0.1667, 0.1667, 0.4417], ["Ga", 0.3333, 0.5, 0.4417], ["Ga", 0.5, 0.8333, 0.4417], ["Ga", 0.5, 0.3333, 0.4417], ["Ga", 0.6667, 0.6667, 0.4417], ["Ga", 0.8333, 1.0, 0.4417], ["Ga", 0.6667, 0.1667, 0.4417], ["Ga", 0.8333, 0.5, 0.4417], ["Ga", 0.0, 0.8333, 0.4417], ["Ga", 1.0, 0.3333, 0.4417], ["N", 0.0, 0.5, 0.4278], ["N", 0.1667, 0.8333, 0.4278], ["N", 0.0, 0.0, 0.4278], ["N", 0.1667, 0.3333, 0.4278], ["N", 0.3333, 0.6667, 0.4278], ["N", 0.3333, 0.1667, 0.4278], ["N", 0.5, 0.5, 0.4278], ["N", 0.6667, 0.8333, 0.4278], ["N", 0.5, 0.0, 0.4278], ["N", 0.6667, 0.3333, 0.4278], ["N", 0.8333, 0.6667, 0.4278], ["N", 0.8333, 0.1667, 0.4278], ["Ga", 0.0, 0.5, 0.3851], ["Ga", 0.1667, 0.8333, 0.3851], ["Ga", 0.0, 0.0, 0.3851], ["Ga", 0.1667, 0.3333, 0.3851], ["Ga", 0.3333, 0.6667, 0.3851], ["Ga", 0.3333, 0.1667, 0.3851], ["Ga", 0.5, 0.5, 0.3851], ["Ga", 0.6667, 0.8333, 0.3851], ["Ga", 0.5, 0.0, 0.3851], ["Ga", 0.6667, 0.3333, 0.3851], ["Ga", 0.8333, 0.6667, 0.3851], ["Ga", 0.8333, 0.1667, 0.3851], ["N", 0.1667, 0.6667, 0.3711], ["N", 0.3333, 1.0, 0.3711], ["N", 0.1667, 0.1667, 0.3711], ["N", 0.3333, 0.5, 0.3711], ["N", 0.5, 0.8333, 0.3711], ["N", 0.5, 0.3333, 0.3711], ["N", 0.6667, 0.6667, 0.3711], ["N", 0.8333, 1.0, 0.3711], ["N", 0.6667, 0.1667, 0.3711], ["N", 0.8333, 0.5, 0.3711], ["N", 0.0, 0.8333, 0.3711], ["N", 1.0, 0.3333, 0.3711], ["H", 0.3333, 1.0, 0.3489], ["H", 0.1667, 0.1667, 0.3489], ["H", 0.3333, 0.5, 0.3489], ["H", 0.5, 0.8333, 0.3489], ["H", 0.6667, 0.6667, 0.3489], ["H", 0.6667, 0.1667, 0.3489], ["H", 0.8333, 0.5, 0.3489], ["H", 0.0, 0.8333, 0.3489], ["H", 1.0, 0.3333, 0.3489], ["Ga", 1.0, 0.4968, 0.0008], ["Ga", 0.1629, 0.8286, 0.9991], ["Ga", 0.9978, 0.9969, 0.0002], ["Ga", 0.1567, 0.3209, 0.9953], ["Ga", 0.3296, 0.665, 0.998], ["Ga", 0.328, 0.1651, 0.0], ["Ga", 0.4953, 0.4994, 0.0003], ["Ga", 0.6601, 0.8327, 0.9992], ["Ga", 0.4983, 0.9997, 0.9976], ["Ga", 0.6637, 0.3308, 0.0011], ["Ga", 0.8327, 0.6654, 0.0071], ["Ga", 0.8294, 0.1589, 0.0024], ["N", 0.1644, 0.6626, 0.0146], ["N", 0.3309, 0.9988, 0.0126], ["N", 0.1622, 0.1641, 0.0141], ["N", 0.3246, 0.4927, 0.0117], ["N", 0.4941, 0.832, 0.0138], ["N", 0.4968, 0.3337, 0.0145], ["N", 0.6639, 0.6657, 0.0136], ["N", 0.8295, 0.9915, 0.0146], ["N", 0.6643, 0.1653, 0.0144], ["N", 0.8331, 0.498, 0.0143], ["N", 0.9981, 0.8318, 0.015], ["N", 0.9975, 0.3284, 0.0137], ["Ga", 0.1672, 0.6665, 0.0564], ["Ga", 0.3337, 1.0, 0.0556], ["Ga", 0.1666, 0.1677, 0.0562], ["Ga", 0.3307, 0.4985, 0.0552], ["Ga", 0.4984, 0.8332, 0.056], ["Ga", 0.4991, 0.3333, 0.0566], ["Ga", 0.6647, 0.6668, 0.0571], ["Ga", 0.8329, 0.9983, 0.0568], ["Ga", 0.6656, 0.1657, 0.0566], ["Ga", 0.8338, 0.4984, 0.0575], ["Ga", 0.002, 0.8352, 0.0574], ["Ga", 0.001, 0.3327, 0.0562], ["N", 0.0, 0.5, 0.0706], ["N", 0.1667, 0.8333, 0.0706], ["N", 0.0, 0.0, 0.0706], ["N", 0.1667, 0.3333, 0.0706], ["N", 0.3333, 0.6667, 0.0706], ["N", 0.3333, 0.1667, 0.0706], ["N", 0.5, 0.5, 0.0706], ["N", 0.6667, 0.8333, 0.0706], ["N", 0.5, 0.0, 0.0706], ["N", 0.6667, 0.3333, 0.0706], ["N", 0.8333, 0.6667, 0.0706], ["N", 0.8333, 0.1667, 0.0706], ["Ga", 0.0, 0.5, 0.1132], ["Ga", 0.1667, 0.8333, 0.1132], ["Ga", 0.0, 0.0, 0.1132], ["Ga", 0.1667, 0.3333, 0.1132], ["Ga", 0.3333, 0.6667, 0.1132], ["Ga", 0.3333, 0.1667, 0.1132], ["Ga", 0.5, 0.5, 0.1132], ["Ga", 0.6667, 0.8333, 0.1132], ["Ga", 0.5, 0.0, 0.1132], ["Ga", 0.6667, 0.3333, 0.1132], ["Ga", 0.8333, 0.6667, 0.1132], ["Ga", 0.8333, 0.1667, 0.1132], ["N", 0.1667, 0.6667, 0.1272], ["N", 0.3333, 1.0, 0.1272], ["N", 0.1667, 0.1667, 0.1272], ["N", 0.3333, 0.5, 0.1272], ["N", 0.5, 0.8333, 0.1272], ["N", 0.5, 0.3333, 0.1272], ["N", 0.6667, 0.6667, 0.1272], ["N", 0.8333, 1.0, 0.1272], ["N", 0.6667, 0.1667, 0.1272], ["N", 0.8333, 0.5, 0.1272], ["N", 0.0, 0.8333, 0.1272], ["N", 1.0, 0.3333, 0.1272], ["Ga", 0.1667, 0.6667, 0.1698], ["Ga", 0.3333, 1.0, 0.1698], ["Ga", 0.1667, 0.1667, 0.1698], ["Ga", 0.3333, 0.5, 0.1698], ["Ga", 0.5, 0.8333, 0.1698], ["Ga", 0.5, 0.3333, 0.1698], ["Ga", 0.6667, 0.6667, 0.1698], ["Ga", 0.8333, 1.0, 0.1698], ["Ga", 0.6667, 0.1667, 0.1698], ["Ga", 0.8333, 0.5, 0.1698], ["Ga", 0.0, 0.8333, 0.1698], ["Ga", 1.0, 0.3333, 0.1698], ["N", 0.0, 0.5, 0.1838], ["N", 0.1667, 0.8333, 0.1838], ["N", 0.0, 0.0, 0.1838], ["N", 0.1667, 0.3333, 0.1838], ["N", 0.3333, 0.6667, 0.1838], ["N", 0.3333, 0.1667, 0.1838], ["N", 0.5, 0.5, 0.1838], ["N", 0.6667, 0.8333, 0.1838], ["N", 0.5, 0.0, 0.1838], ["N", 0.6667, 0.3333, 0.1838], ["N", 0.8333, 0.6667, 0.1838], ["N", 0.8333, 0.1667, 0.1838], ["Ga", 0.0, 0.5, 0.2264], ["Ga", 0.1667, 0.8333, 0.2264], ["Ga", 0.0, 0.0, 0.2264], ["Ga", 0.1667, 0.3333, 0.2264], ["Ga", 0.3333, 0.6667, 0.2264], ["Ga", 0.3333, 0.1667, 0.2264], ["Ga", 0.5, 0.5, 0.2264], ["Ga", 0.6667, 0.8333, 0.2264], ["Ga", 0.5, 0.0, 0.2264], ["Ga", 0.6667, 0.3333, 0.2264], ["Ga", 0.8333, 0.6667, 0.2264], ["Ga", 0.8333, 0.1667, 0.2264], ["N", 0.1667, 0.6667, 0.2404], ["N", 0.3333, 1.0, 0.2404], ["N", 0.1667, 0.1667, 0.2404], ["N", 0.3333, 0.5, 0.2404], ["N", 0.5, 0.8333, 0.2404], ["N", 0.5, 0.3333, 0.2404], ["N", 0.6667, 0.6667, 0.2404], ["N", 0.8333, 1.0, 0.2404], ["N", 0.6667, 0.1667, 0.2404], ["N", 0.8333, 0.5, 0.2404], ["N", 0.0, 0.8333, 0.2404], ["N", 1.0, 0.3333, 0.2404], ["H", 0.3333, 1.0, 0.2626], ["H", 0.1667, 0.1667, 0.2626], ["H", 0.3333, 0.5, 0.2626], ["H", 0.5, 0.8333, 0.2626], ["H", 0.6667, 0.6667, 0.2626], ["H", 0.6667, 0.1667, 0.2626], ["H", 0.8333, 0.5, 0.2626], ["H", 0.0, 0.8333, 0.2626], ["H", 1.0, 0.3333, 0.2626], ["O", 0.0691, 0.3982, 0.9089], ["O", 0.0207, 0.5495, 0.6528], ["Ti", 0.1526, 0.841, 0.8909], ["O", 0.3919, 0.5836, 0.9065], ["N", 0.2105, 0.0282, 0.6981], ["Ti", 0.7053, 0.5144, 0.7757], ["Ti", 0.4416, 0.9877, 0.8454], ["O", 0.9786, 0.3593, 0.8075], ["O", 0.936, 0.8622, 0.7505], ["O", 0.3659, 0.4748, 0.7467], ["Ti", 0.9559, 0.3133, 0.9394], ["N", 0.6822, 0.5259, 0.6961], ["O", 0.1211, 0.6855, 0.9076], ["O", 0.2369, 0.2661, 0.9029], ["Ti", 0.3456, 0.3081, 0.771], ["Ti", 0.0478, 0.9894, 0.8471], ["Ga", 0.8732, 0.8452, 0.7878], ["Ti", 0.7339, 0.1861, 0.6898], ["O", 0.5317, 0.0281, 0.9583], ["O", 0.0575, 0.0228, 0.6532], ["N", 0.3446, 0.6739, 0.6515], ["O", 0.104, 0.2692, 0.9555], ["N", 0.2584, 0.3335, 0.8022], ["O", 0.6591, 0.9373, 0.9069], ["O", 0.4376, 0.3582, 0.8558], ["O", 0.3456, 0.7351, 0.7473], ["Ti", 0.8641, 0.71, 0.7284], ["O", 0.5612, 0.2025, 0.6876], ["Ti", 0.5345, 0.6718, 0.9344], ["O", 0.8386, 0.3758, 0.6964], ["O", 0.5003, 0.3117, 0.9089], ["O", 0.6294, 0.8762, 0.7413], ["Ti", 0.6967, 0.6988, 0.6738], ["O", 0.5813, 0.9757, 0.6971], ["Ti", 0.5466, 0.3581, 0.6703], ["O", 0.8405, 0.6932, 0.6499], ["O", 0.6263, 0.823, 0.9601], ["O", 0.6535, 0.3552, 0.9622], ["O", 0.6513, 0.8221, 0.6507], ["O", 0.3196, 0.9131, 0.814], ["O", 0.2197, 0.3443, 0.6521], ["Ti", 0.1982, 0.6777, 0.6732], ["O", 0.8177, 0.1544, 0.7255], ["Ti", 0.2334, 0.4308, 0.8937], ["Ga", 0.5079, 0.849, 0.6659], ["Ti", 0.5015, 0.3435, 0.9462], ["O", 0.5646, 0.3809, 0.8041], ["O", 0.7567, 0.3601, 0.7778], ["O", 0.1289, 0.7884, 0.9615], ["O", 0.3708, 0.1845, 0.6528], ["Ti", 0.253, 0.0412, 0.7412], ["O", 0.224, 0.0894, 0.8538], ["O", 0.3176, 0.6574, 0.9581], ["Ti", 0.5802, 0.3314, 0.8437], ["Ti", 0.5694, 0.2081, 0.7834], ["O", 0.3208, 0.8321, 0.6958], ["O", 0.0814, 0.2092, 0.7025], ["O", 0.9364, 0.1146, 0.7674], ["Ti", 0.6801, 0.056, 0.9367], ["O", 0.5066, 0.6335, 0.8246], ["O", 0.0273, 0.9916, 0.9611], ["O", 0.3843, 0.3555, 0.6956], ["O", 0.9655, 0.0157, 0.9039], ["Ti", 0.1522, 0.8273, 0.7972], ["Ti", 0.5364, 0.5116, 0.7234], ["Ga", 0.3711, 0.4553, 0.8335], ["Ti", 0.0042, 0.2309, 0.737], ["O", 0.2254, 0.5444, 0.6983], ["O", 0.7878, 0.2311, 0.92], ["N", 0.7038, 0.4012, 0.6485], ["O", 0.2203, 0.0279, 0.9102], ["O", 0.5149, 0.5089, 0.6494], ["O", 0.068, 0.6385, 0.7964], ["O", 0.3345, 0.2058, 0.9607], ["Ti", 0.9638, 0.4626, 0.7795], ["O", 0.7962, 0.1655, 0.6555], ["O", 0.4135, 0.0419, 0.7267], ["O", 0.7907, 0.6662, 0.8059], ["O", 0.5569, 0.9127, 0.8416], ["O", 0.7645, 0.8138, 0.8567], ["O", 0.3803, 0.1486, 0.7747], ["Ti", 0.6319, 0.8102, 0.8302], ["O", 0.5899, 0.0571, 0.7655], ["O", 0.0046, 0.4799, 0.9602], ["O", 0.5183, 0.6416, 0.6966], ["N", 0.2082, 0.4281, 0.8535], ["Ga", 0.3595, 0.5153, 0.6708], ["O", 0.9937, 0.1202, 0.8385], ["Ti", 0.0947, 0.3005, 0.8248], ["O", 0.4689, 0.9812, 0.6489], ["Ga", 0.0477, 0.8722, 0.6757], ["O", 0.043, 0.9163, 0.8083], ["O", 0.8753, 0.5843, 0.7545], ["O", 0.5074, 0.5151, 0.9586], ["Ga", 0.7815, 0.8775, 0.8976], ["O", 0.9873, 0.7015, 0.6978], ["Ti", 0.1073, 0.1015, 0.9311], ["Ti", 0.3833, 0.0311, 0.6834], ["O", 0.5428, 0.3837, 0.7507], ["O", 0.5789, 0.1663, 0.8198], ["O", 0.4864, 0.1571, 0.867], ["Ti", 0.7379, 0.0199, 0.7622], ["O", 0.7403, 0.8981, 0.7959], ["O", 0.6839, 0.7023, 0.914], ["O", 0.7354, 0.486, 0.8544], ["O", 0.1721, 0.8322, 0.6524], ["Ga", 0.1606, 0.6587, 0.9449], ["Ti", 0.2052, 0.1951, 0.6802], ["Ti", 0.4745, 0.9055, 0.7327], ["O", 0.6812, 0.6409, 0.7493], ["Ga", 0.8305, 0.6736, 0.8486], ["O", 0.8329, 0.8177, 0.6968], ["Ti", 0.8476, 0.518, 0.675], ["Ti", 0.3447, 0.1895, 0.8868], ["N", 0.0043, 0.806, 0.8642], ["Ti", 0.2528, 0.5492, 0.7378], ["O", 0.1779, 0.8748, 0.7593], ["O", 0.3142, 0.883, 0.8719], ["O", 0.2033, 0.1819, 0.7484], ["O", 0.8336, 0.1334, 0.9628], ["N", 0.0676, 0.423, 0.7505]]}, "structure_after_r2scan": {"lattice_angstrom": [[9.567, 5.524, 0.0], [-9.567, 5.524, 0.0], [0.0, 0.0, 45.882]], "sites_fractional": [["Ga", 0.0025, 0.5043, 0.6124], ["Ga", 0.1685, 0.8331, 0.6117], ["Ga", 0.0064, 0.0013, 0.6139], ["Ga", 0.1715, 0.3331, 0.6129], ["Ga", 0.3357, 0.6674, 0.6098], ["Ga", 0.3363, 0.1671, 0.6116], ["Ga", 0.5017, 0.499, 0.6091], ["Ga", 0.6673, 0.8326, 0.6102], ["Ga", 0.4963, 0.0011, 0.6101], ["Ga", 0.6718, 0.3383, 0.6095], ["Ga", 0.8339, 0.6669, 0.6101], ["Ga", 0.828, 0.1654, 0.6157], ["N", 0.1686, 0.6675, 0.5971], ["N", 0.3304, 0.0002, 0.5968], ["N", 0.1691, 0.1674, 0.5981], ["N", 0.3336, 0.4993, 0.5969], ["N", 0.5025, 0.836, 0.5967], ["N", 0.501, 0.3321, 0.5963], ["N", 0.6678, 0.6674, 0.5963], ["N", 0.8377, 0.0032, 0.6001], ["N", 0.6672, 0.1669, 0.5979], ["N", 0.84, 0.5044, 0.5962], ["N", 0.0023, 0.8351, 0.5979], ["N", 0.9997, 0.3321, 0.6009], ["Ga", 0.1664, 0.6668, 0.5549], ["Ga", 0.3325, 0.0001, 0.5547], ["Ga", 0.167, 0.1667, 0.5555], ["Ga", 0.3328, 0.4995, 0.5547], ["Ga", 0.5003, 0.8337, 0.5545], ["Ga", 0.4997, 0.3326, 0.5544], ["Ga", 0.6669, 0.6668, 0.5543], ["Ga", 0.8349, 0.0014, 0.5562], ["Ga", 0.6672, 0.1665, 0.5552], ["Ga", 0.8348, 0.501, 0.5544], ["Ga", 0.0007, 0.8342, 0.5553], ["Ga", 0.9997, 0.3329, 0.5565], ["N", 0.0, 0.5, 0.541], ["N", 0.1667, 0.8333, 0.541], ["N", 0.0, 0.0, 0.541], ["N", 0.1667, 0.3333, 0.541], ["N", 0.3333, 0.6667, 0.541], ["N", 0.3333, 0.1667, 0.541], ["N", 0.5, 0.5, 0.541], ["N", 0.6667, 0.8333, 0.541], ["N", 0.5, 0.0, 0.541], ["N", 0.6667, 0.3333, 0.541], ["N", 0.8333, 0.6667, 0.541], ["N", 0.8333, 0.1667, 0.541], ["Ga", 0.0, 0.5, 0.4983], ["Ga", 0.1667, 0.8333, 0.4983], ["Ga", 0.0, 0.0, 0.4983], ["Ga", 0.1667, 0.3333, 0.4983], ["Ga", 0.3333, 0.6667, 0.4983], ["Ga", 0.3333, 0.1667, 0.4983], ["Ga", 0.5, 0.5, 0.4983], ["Ga", 0.6667, 0.8333, 0.4983], ["Ga", 0.5, 0.0, 0.4983], ["Ga", 0.6667, 0.3333, 0.4983], ["Ga", 0.8333, 0.6667, 0.4983], ["Ga", 0.8333, 0.1667, 0.4983], ["N", 0.1667, 0.6667, 0.4844], ["N", 0.3333, 1.0, 0.4844], ["N", 0.1667, 0.1667, 0.4844], ["N", 0.3333, 0.5, 0.4844], ["N", 0.5, 0.8333, 0.4844], ["N", 0.5, 0.3333, 0.4844], ["N", 0.6667, 0.6667, 0.4844], ["N", 0.8333, 1.0, 0.4844], ["N", 0.6667, 0.1667, 0.4844], ["N", 0.8333, 0.5, 0.4844], ["N", 0.0, 0.8333, 0.4844], ["N", 1.0, 0.3333, 0.4844], ["Ga", 0.1667, 0.6667, 0.4417], ["Ga", 0.3333, 1.0, 0.4417], ["Ga", 0.1667, 0.1667, 0.4417], ["Ga", 0.3333, 0.5, 0.4417], ["Ga", 0.5, 0.8333, 0.4417], ["Ga", 0.5, 0.3333, 0.4417], ["Ga", 0.6667, 0.6667, 0.4417], ["Ga", 0.8333, 1.0, 0.4417], ["Ga", 0.6667, 0.1667, 0.4417], ["Ga", 0.8333, 0.5, 0.4417], ["Ga", 0.0, 0.8333, 0.4417], ["Ga", 1.0, 0.3333, 0.4417], ["N", 0.0, 0.5, 0.4278], ["N", 0.1667, 0.8333, 0.4278], ["N", 0.0, 0.0, 0.4278], ["N", 0.1667, 0.3333, 0.4278], ["N", 0.3333, 0.6667, 0.4278], ["N", 0.3333, 0.1667, 0.4278], ["N", 0.5, 0.5, 0.4278], ["N", 0.6667, 0.8333, 0.4278], ["N", 0.5, 0.0, 0.4278], ["N", 0.6667, 0.3333, 0.4278], ["N", 0.8333, 0.6667, 0.4278], ["N", 0.8333, 0.1667, 0.4278], ["Ga", 0.0, 0.5, 0.3851], ["Ga", 0.1667, 0.8333, 0.3851], ["Ga", 0.0, 0.0, 0.3851], ["Ga", 0.1667, 0.3333, 0.3851], ["Ga", 0.3333, 0.6667, 0.3851], ["Ga", 0.3333, 0.1667, 0.3851], ["Ga", 0.5, 0.5, 0.3851], ["Ga", 0.6667, 0.8333, 0.3851], ["Ga", 0.5, 0.0, 0.3851], ["Ga", 0.6667, 0.3333, 0.3851], ["Ga", 0.8333, 0.6667, 0.3851], ["Ga", 0.8333, 0.1667, 0.3851], ["N", 0.1667, 0.6667, 0.3711], ["N", 0.3333, 1.0, 0.3711], ["N", 0.1667, 0.1667, 0.3711], ["N", 0.3333, 0.5, 0.3711], ["N", 0.5, 0.8333, 0.3711], ["N", 0.5, 0.3333, 0.3711], ["N", 0.6667, 0.6667, 0.3711], ["N", 0.8333, 1.0, 0.3711], ["N", 0.6667, 0.1667, 0.3711], ["N", 0.8333, 0.5, 0.3711], ["N", 0.0, 0.8333, 0.3711], ["N", 1.0, 0.3333, 0.3711], ["H", 0.3333, 1.0, 0.3489], ["H", 0.1667, 0.1667, 0.3489], ["H", 0.3333, 0.5, 0.3489], ["H", 0.5, 0.8333, 0.3489], ["H", 0.6667, 0.6667, 0.3489], ["H", 0.6667, 0.1667, 0.3489], ["H", 0.8333, 0.5, 0.3489], ["H", 0.0, 0.8333, 0.3489], ["H", 1.0, 0.3333, 0.3489], ["Ga", 0.0017, 0.5002, 0.0009], ["Ga", 0.1671, 0.8323, 0.9992], ["Ga", 0.0004, 0.0013, 0.9978], ["Ga", 0.1609, 0.3315, 0.9972], ["Ga", 0.3342, 0.6685, 0.9982], ["Ga", 0.3292, 0.1644, 0.0005], ["Ga", 0.4968, 0.4985, 0.0012], ["Ga", 0.6605, 0.831, 0.9995], ["Ga", 0.5024, 0.0014, 0.9972], ["Ga", 0.6645, 0.3315, 0.0014], ["Ga", 0.8342, 0.6676, 0.0068], ["Ga", 0.8324, 0.1621, 0.002], ["N", 0.1673, 0.6656, 0.0143], ["N", 0.3348, 0.9999, 0.013], ["N", 0.1632, 0.167, 0.0134], ["N", 0.3297, 0.4986, 0.0129], ["N", 0.4973, 0.8344, 0.014], ["N", 0.4973, 0.333, 0.0149], ["N", 0.6652, 0.665, 0.0142], ["N", 0.8315, 0.993, 0.0136], ["N", 0.667, 0.1667, 0.0143], ["N", 0.834, 0.5, 0.0142], ["N", 0.0007, 0.8358, 0.0139], ["N", 0.9973, 0.3322, 0.0146], ["Ga", 0.1677, 0.6669, 0.0563], ["Ga", 0.3346, 0.0001, 0.0557], ["Ga", 0.1661, 0.1675, 0.0558], ["Ga", 0.3314, 0.4996, 0.0557], ["Ga", 0.4988, 0.8337, 0.056], ["Ga", 0.499, 0.333, 0.0569], ["Ga", 0.665, 0.6668, 0.0572], ["Ga", 0.8334, 0.9985, 0.0562], ["Ga", 0.666, 0.1656, 0.0565], ["Ga", 0.8337, 0.4985, 0.0573], ["Ga", 0.0023, 0.8361, 0.0568], ["Ga", 0.0003, 0.3332, 0.0566], ["N", 0.0, 0.5, 0.0706], ["N", 0.1667, 0.8333, 0.0706], ["N", 0.0, 0.0, 0.0706], ["N", 0.1667, 0.3333, 0.0706], ["N", 0.3333, 0.6667, 0.0706], ["N", 0.3333, 0.1667, 0.0706], ["N", 0.5, 0.5, 0.0706], ["N", 0.6667, 0.8333, 0.0706], ["N", 0.5, 0.0, 0.0706], ["N", 0.6667, 0.3333, 0.0706], ["N", 0.8333, 0.6667, 0.0706], ["N", 0.8333, 0.1667, 0.0706], ["Ga", 0.0, 0.5, 0.1132], ["Ga", 0.1667, 0.8333, 0.1132], ["Ga", 0.0, 0.0, 0.1132], ["Ga", 0.1667, 0.3333, 0.1132], ["Ga", 0.3333, 0.6667, 0.1132], ["Ga", 0.3333, 0.1667, 0.1132], ["Ga", 0.5, 0.5, 0.1132], ["Ga", 0.6667, 0.8333, 0.1132], ["Ga", 0.5, 0.0, 0.1132], ["Ga", 0.6667, 0.3333, 0.1132], ["Ga", 0.8333, 0.6667, 0.1132], ["Ga", 0.8333, 0.1667, 0.1132], ["N", 0.1667, 0.6667, 0.1272], ["N", 0.3333, 1.0, 0.1272], ["N", 0.1667, 0.1667, 0.1272], ["N", 0.3333, 0.5, 0.1272], ["N", 0.5, 0.8333, 0.1272], ["N", 0.5, 0.3333, 0.1272], ["N", 0.6667, 0.6667, 0.1272], ["N", 0.8333, 1.0, 0.1272], ["N", 0.6667, 0.1667, 0.1272], ["N", 0.8333, 0.5, 0.1272], ["N", 0.0, 0.8333, 0.1272], ["N", 1.0, 0.3333, 0.1272], ["Ga", 0.1667, 0.6667, 0.1698], ["Ga", 0.3333, 1.0, 0.1698], ["Ga", 0.1667, 0.1667, 0.1698], ["Ga", 0.3333, 0.5, 0.1698], ["Ga", 0.5, 0.8333, 0.1698], ["Ga", 0.5, 0.3333, 0.1698], ["Ga", 0.6667, 0.6667, 0.1698], ["Ga", 0.8333, 1.0, 0.1698], ["Ga", 0.6667, 0.1667, 0.1698], ["Ga", 0.8333, 0.5, 0.1698], ["Ga", 0.0, 0.8333, 0.1698], ["Ga", 1.0, 0.3333, 0.1698], ["N", 0.0, 0.5, 0.1838], ["N", 0.1667, 0.8333, 0.1838], ["N", 0.0, 0.0, 0.1838], ["N", 0.1667, 0.3333, 0.1838], ["N", 0.3333, 0.6667, 0.1838], ["N", 0.3333, 0.1667, 0.1838], ["N", 0.5, 0.5, 0.1838], ["N", 0.6667, 0.8333, 0.1838], ["N", 0.5, 0.0, 0.1838], ["N", 0.6667, 0.3333, 0.1838], ["N", 0.8333, 0.6667, 0.1838], ["N", 0.8333, 0.1667, 0.1838], ["Ga", 0.0, 0.5, 0.2264], ["Ga", 0.1667, 0.8333, 0.2264], ["Ga", 0.0, 0.0, 0.2264], ["Ga", 0.1667, 0.3333, 0.2264], ["Ga", 0.3333, 0.6667, 0.2264], ["Ga", 0.3333, 0.1667, 0.2264], ["Ga", 0.5, 0.5, 0.2264], ["Ga", 0.6667, 0.8333, 0.2264], ["Ga", 0.5, 0.0, 0.2264], ["Ga", 0.6667, 0.3333, 0.2264], ["Ga", 0.8333, 0.6667, 0.2264], ["Ga", 0.8333, 0.1667, 0.2264], ["N", 0.1667, 0.6667, 0.2404], ["N", 0.3333, 1.0, 0.2404], ["N", 0.1667, 0.1667, 0.2404], ["N", 0.3333, 0.5, 0.2404], ["N", 0.5, 0.8333, 0.2404], ["N", 0.5, 0.3333, 0.2404], ["N", 0.6667, 0.6667, 0.2404], ["N", 0.8333, 1.0, 0.2404], ["N", 0.6667, 0.1667, 0.2404], ["N", 0.8333, 0.5, 0.2404], ["N", 0.0, 0.8333, 0.2404], ["N", 1.0, 0.3333, 0.2404], ["H", 0.3333, 1.0, 0.2626], ["H", 0.1667, 0.1667, 0.2626], ["H", 0.3333, 0.5, 0.2626], ["H", 0.5, 0.8333, 0.2626], ["H", 0.6667, 0.6667, 0.2626], ["H", 0.6667, 0.1667, 0.2626], ["H", 0.8333, 0.5, 0.2626], ["H", 0.0, 0.8333, 0.2626], ["H", 1.0, 0.3333, 0.2626], ["O", 0.05, 0.379, 0.9063], ["O", 0.0124, 0.5387, 0.653], ["Ti", 0.169, 0.8165, 0.8835], ["O", 0.361, 0.5367, 0.9103], ["N", 0.2042, 0.0137, 0.6989], ["Ti", 0.703, 0.5028, 0.7736], ["Ti", 0.451, 0.9666, 0.8433], ["O", 0.9771, 0.3449, 0.8097], ["O", 0.9324, 0.8539, 0.7483], ["O", 0.3545, 0.4536, 0.7465], ["Ti", 0.9663, 0.33, 0.9412], ["N", 0.671, 0.506, 0.6958], ["O", 0.1204, 0.678, 0.9072], ["O", 0.2071, 0.2102, 0.9059], ["Ti", 0.3331, 0.2896, 0.7711], ["Ti", 0.0304, 0.9675, 0.8492], ["Ga", 0.8753, 0.8425, 0.7857], ["Ti", 0.7242, 0.172, 0.6902], ["O", 0.5457, 0.0229, 0.9585], ["O", 0.0513, 0.0109, 0.6535], ["N", 0.3383, 0.6622, 0.6515], ["O", 0.1179, 0.3246, 0.9587], ["N", 0.2529, 0.3174, 0.8032], ["O", 0.7167, 0.9681, 0.9068], ["O", 0.4346, 0.3307, 0.855], ["O", 0.3271, 0.7119, 0.7484], ["Ti", 0.8509, 0.6996, 0.727], ["O", 0.5492, 0.1848, 0.6894], ["Ti", 0.5103, 0.6468, 0.9365], ["O", 0.8299, 0.3608, 0.6971], ["O", 0.4893, 0.2969, 0.9083], ["O", 0.6111, 0.8533, 0.741], ["Ti", 0.6798, 0.6783, 0.673], ["O", 0.5647, 0.9606, 0.6975], ["Ti", 0.5341, 0.3349, 0.6702], ["O", 0.8273, 0.6791, 0.6501], ["O", 0.6183, 0.7902, 0.9613], ["O", 0.6504, 0.3471, 0.9624], ["O", 0.6399, 0.8074, 0.6505], ["O", 0.3126, 0.8934, 0.8162], ["O", 0.2123, 0.3333, 0.6526], ["Ti", 0.1884, 0.6579, 0.6733], ["O", 0.8076, 0.1349, 0.7253], ["Ti", 0.2103, 0.3847, 0.8974], ["Ga", 0.5002, 0.8378, 0.6657], ["Ti", 0.4971, 0.33, 0.9463], ["O", 0.5658, 0.3677, 0.8037], ["O", 0.7547, 0.3449, 0.7773], ["O", 0.1483, 0.8086, 0.9607], ["O", 0.3638, 0.174, 0.6522], ["Ti", 0.2359, 0.0155, 0.745], ["O", 0.2084, 0.0649, 0.8551], ["O", 0.3255, 0.6647, 0.9579], ["Ti", 0.5837, 0.3138, 0.8412], ["Ti", 0.5644, 0.1958, 0.7819], ["O", 0.308, 0.8119, 0.6964], ["O", 0.0797, 0.1974, 0.7035], ["O", 0.9222, 0.0948, 0.7682], ["Ti", 0.6983, 0.0748, 0.9353], ["O", 0.5035, 0.6113, 0.8269], ["O", 0.0237, 0.0003, 0.9579], ["O", 0.3777, 0.3293, 0.6966], ["O", 0.9724, 0.9373, 0.8953], ["Ti", 0.1293, 0.8042, 0.8063], ["Ti", 0.5245, 0.4886, 0.7231], ["Ga", 0.3657, 0.4332, 0.835], ["Ti", 0.9946, 0.2105, 0.7377], ["O", 0.2095, 0.5288, 0.6983], ["O", 0.7854, 0.2492, 0.9224], ["N", 0.6948, 0.3822, 0.6491], ["O", 0.2395, 0.9908, 0.9068], ["O", 0.5044, 0.4932, 0.6493], ["O", 0.0513, 0.6186, 0.7978], ["O", 0.3394, 0.1854, 0.9607], ["Ti", 0.9574, 0.4422, 0.7813], ["O", 0.786, 0.1506, 0.6557], ["O", 0.3948, 0.0145, 0.7288], ["O", 0.7892, 0.6546, 0.8028], ["O", 0.572, 0.8979, 0.8397], ["O", 0.7791, 0.7935, 0.8544], ["O", 0.3732, 0.134, 0.7756], ["Ti", 0.6375, 0.7867, 0.8288], ["O", 0.581, 0.0409, 0.7653], ["O", 0.0061, 0.4996, 0.96], ["O", 0.4988, 0.6157, 0.6966], ["N", 0.2031, 0.3918, 0.8565], ["Ga", 0.3501, 0.5043, 0.6697], ["O", 0.9815, 0.0995, 0.8397], ["Ti", 0.088, 0.2782, 0.8263], ["O", 0.4603, 0.9689, 0.6492], ["Ga", 0.0527, 0.8647, 0.6751], ["O", 0.0313, 0.9171, 0.8085], ["O", 0.8641, 0.5692, 0.7518], ["O", 0.4976, 0.4964, 0.9599], ["Ga", 0.775, 0.8499, 0.8958], ["O", 0.9739, 0.6941, 0.6968], ["Ti", 0.1109, 0.0361, 0.924], ["Ti", 0.3733, 0.01, 0.6853], ["O", 0.5347, 0.364, 0.7507], ["O", 0.5783, 0.1516, 0.8185], ["O", 0.4839, 0.132, 0.8663], ["Ti", 0.7244, 0.0004, 0.7611], ["O", 0.7285, 0.8741, 0.7937], ["O", 0.6476, 0.6822, 0.9111], ["O", 0.7389, 0.4672, 0.8518], ["O", 0.1706, 0.8216, 0.6523], ["Ga", 0.1683, 0.6696, 0.945], ["Ti", 0.2008, 0.1809, 0.6809], ["Ti", 0.4574, 0.8815, 0.7332], ["O", 0.6683, 0.6228, 0.7484], ["Ga", 0.8439, 0.6518, 0.8429], ["O", 0.7974, 0.7948, 0.6982], ["Ti", 0.8346, 0.5019, 0.6756], ["Ti", 0.3559, 0.1711, 0.8839], ["N", 0.0357, 0.7719, 0.8509], ["Ti", 0.2412, 0.5285, 0.738], ["O", 0.1618, 0.8636, 0.7665], ["O", 0.3409, 0.854, 0.8718], ["O", 0.1871, 0.1585, 0.7506], ["O", 0.8467, 0.1443, 0.9623], ["N", 0.0593, 0.4009, 0.7515]]}, "definitions": "The barrier for holes is the channel's valence edge less the insulator's, and that for electrons is the insulator's conduction edge less the channel's. By our own rule, the glass's valence edge passes over one filled level for every 20 anions, which in oxides usually puts it 0.2 to 0.7 eV under the highest, and with nitrogen can put it further. Its conduction edge passes over up to as many empty levels that are spread over fewer than ten atoms.", "run_times": ["r²SCAN and HSE06 on the channel's crystal (4 atoms): 11 s on 16 vCPUs (Intel Xeon).", "melt, quench and vibrations of the glass with PET-MAD, 6 runs (112 atoms): 2,235 to 2,760 s each on 4 vCPUs (AMD EPYC).", "r²SCAN relaxation of the glass in the DFT code, 6 runs (112 atoms): 263 to 817 s each on 16 vCPUs (Intel Xeon).", "levels of the glass in the DFT code, once with HSE06 and twice with dielectric-dependent PBE0, 6 runs (112 atoms): 540 to 1,491 s each on 16 vCPUs (Intel Xeon).", "melt and quench of the insulator on the channel with PET-MAD, 10 runs (289 atoms): 580 to 1,475 s each on 16 vCPUs (AMD EPYC, Intel Xeon).", "r²SCAN relaxation of the stack in the DFT code, 10 runs (379 atoms): 404 to 750 s each on 16 vCPUs (Intel Xeon)."]}